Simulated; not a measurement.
{"formula": "Pd2TeSe3", "space_group": "C2/m", "property": "plasma frequency and Fermi velocity", "method": {"name": "r²SCAN+rVV10", "program": "The DFT code and BoltzTraP2 26.3.1", "known_error": "In our tests on 28 metals, its plasma frequencies missed the measured ones by 13% in the median and were mostly too high, most of all in the magnets Fe and FeSn, at 1.7 and 2.6 times the measured."}, "notes": ["BoltzTraP2 interpolated the bands from 1661 irreducible k-points. The sums over the Fermi surface are at 300 K, without spin–orbit coupling. The plasma frequency is Drude's, unscreened. All electrons are taken to have one mean free path λ, which isn't calculated. Correlations that make electrons heavier are left out."], "structure": {"cell": {"a": 11.953, "b": 3.834, "c": 11.902, "beta": 112.47}, "sites": [["Pd", "4i", 0.1246, 0, 0.3771], ["Pd", "4i", 0.3702, 0, 0.1203], ["Te", "4i", 0.1154, 0, 0.7214], ["Se", "4i", 0.1416, 0, 0.0251], ["Se", "4i", 0.3554, 0, 0.4757], ["Se", "4i", 0.3994, 0, 0.7721]], "relaxed_in": "r²SCAN+rVV10", "starting_structure": "a calculated one from the Alexandria database"}, "values": {"plasma_frequency_eV": 4.14, "rms_fermi_velocity_1e5_m_per_s": 5.83, "resistivity_times_mean_free_path_1e-16_ohm_m2": 17.6, "lowest_plasma_frequency_eV": 3.8, "highest_plasma_frequency_eV": 4.38, "resistivity_times_mean_free_path_along_best_axis_1e-16_ohm_m2": 16.0, "resistivity_times_mean_free_path_along_worst_axis_1e-16_ohm_m2": 20.2}, "ground_state": {"method": "r²SCAN+rVV10", "program": "dft", "energy_above_hull_meV_per_atom": 8, "magnetic_order": "none"}, "notes_on_the_results": {"notes": ["The plasma frequency is 4.38 eV along b, 4.24 at 13° from the normal to the ab plane and 3.80 at 13° from a, with a root mean square of 4.14. On their own k-mesh, these sums have 0.41 states per eV and atom at the Fermi level.", "The resistivity times λ is 16.0 × 10⁻¹⁶ Ω m² along b, 17.2 at 9° from the normal to the ab plane and 20.2 at 9° from a, with a harmonic mean of 17.6."]}, "run_times": {"this_property": ["r²SCAN+rVV10 single point with band energies, 8 runs (12 atoms, 180 k-points): from 15 s (bands at 82 k-points) to 40 s (bands at 320 k-points) on 16 vCPUs, summing to 4.1 min.", "BoltzTraP2, band interpolation and Boltzmann transport, 4 runs (12 atoms, 7 bands): from 4 s (82 irreducible k-points) to 18 s (1,661 irreducible k-points) on 4 vCPUs (AMD EPYC), summing to 34 s.", "Together these used 68 vCPU-minutes."]}}